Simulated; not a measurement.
{"formula": "Ti4Zn3Sn", "space_group": "Pmma", "property": "electric field gradients and quadrupole couplings", "method": {"name": "r²SCAN", "program": "dft", "known_error": "In our tests on 74 crystals, none a known magnet or with a U, 83 quadrupole couplings lay typically 10% from the measured ones, but small ones can be far off, and in four salts with nearly degenerate d orbitals Fe's Mössbauer splittings were mostly 1.6 to 3 times too large."}, "notes": ["The gradients are for atoms at rest. Vzz is the tensor's principal value of largest size. A coupling is the size of eQVzz/h, for the isotope's tabulated quadrupole moment Q (Stone, IAEA, INDC(NDS)-0833, 2021). A site's number counts its element's sites in the structure's order.", "Spin–orbit coupling is left out, which can move the gradients at and beside Sn. In our tests it moved some heavy elements' by next to nothing, and Bi's in Bi₂Se₃ by over half.", "The gradients are those of the magnetic state, whose order, uneven filling of the orbitals or slight distortion can give a site a gradient or an asymmetry that the structure's symmetry forbids. Where it makes a site's atoms differ, the largest is given. An NQR line leaves out the hyperfine field of that order, which would split it.", "The remaining notes are on the crystal's structure and ground state.", "r²SCAN can give a metal moments that are too large, or that the real one lacks, and can choose the wrong order."], "caution": "Some of these results are doubtful; see the notes after them.", "structure": {"cell": {"a": 9.246, "b": 5.743, "c": 4.926}, "sites": [["Ti", "4g", 0, 0.237, 0], ["Ti", "4k", 0.25, 0.2375, 0.3259], ["Zn", "2c", 0, 0, 0.5], ["Zn", "2e", 0.25, 0, 0.825], ["Zn", "2f", 0.25, 0.5, 0.845], ["Sn", "2d", 0, 0.5, 0.5]], "relaxed_in": "r²SCAN", "starting_structure": "a calculated one from the Alexandria database"}, "values": {"sites": {"Ti1": {"Vzz_1e21_V_per_m2": 1.68, "asymmetry": 0.21, "isotope": "49Ti", "quadrupole_coupling_size_MHz": 10.1, "highest_NQR_line_MHz": 2.15}, "Ti2": {"Vzz_1e21_V_per_m2": -1.08, "asymmetry": 0.33, "isotope": "49Ti", "quadrupole_coupling_size_MHz": 6.42, "highest_NQR_line_MHz": 1.36}, "Zn1": {"Vzz_1e21_V_per_m2": -6.4, "asymmetry": 0.46, "Vzz_axis": "at 45° to its shortest bond (to Ti)", "isotope": "67Zn", "quadrupole_coupling_size_MHz": 18.9, "highest_NQR_line_MHz": 5.45}, "Zn2": {"Vzz_1e21_V_per_m2": -2.47, "asymmetry": 0.95, "Vzz_axis": "along c", "isotope": "67Zn", "quadrupole_coupling_size_MHz": 7.29, "highest_NQR_line_MHz": 1.94}, "Zn3": {"Vzz_1e21_V_per_m2": -0.85, "asymmetry": 0.85, "Vzz_axis": "along c", "isotope": "67Zn", "quadrupole_coupling_size_MHz": 2.51, "highest_NQR_line_MHz": 0.681}, "Sn": {"Vzz_1e21_V_per_m2": -13.4, "asymmetry": 0.43}}}, "ground_state": {"method": "r²SCAN", "program": "dft", "energy_above_hull_meV_per_atom": 52, "magnetic_order": "antiferromagnetic"}, "notes_on_the_results": {"notes": ["At Ti1, Ti2 and Sn, a coarser mesh of k-points may change the gradient by up to a quarter, or by 0.04 × 10²¹ V/m² where it is small.", "Where the asymmetry is near 1, Vzz's sign and axis say little."]}, "run_times": {"this_property": ["r²SCAN single point with electric field gradients, 2 runs (32 atoms, spin-polarised): 80 s (108 k-points) and 1.9 min (192 k-points) on 16 vCPUs (Intel Xeon)."]}}